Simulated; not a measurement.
{"formula": "C9H15NO7S", "space_group": "P1", "property": "band gap", "method": {"name": "HSE06, without phonons or spin–orbit coupling, but for the values that name the coupling", "program": "dft", "known_error": "In our tests on crystals of molecules or rare-gas atoms, HSE06's gap was 2 to 4.6 eV narrower than our G₀W₀'s and 3.8 narrower than one measured band gap, though 0.3 above one edge of absorption."}, "notes": ["HSE06's band edges were sought on its k-mesh, at points where the ground state's bands lie at or near their edges, and where its own levels pointed to a narrower gap. So a place that symmetry doesn't fix is usually taken from those bands, and is only rough.", "Coordinates of k are in the reciprocal axes of the conventional cell."], "structure": {"cell": {"a": 5.954, "b": 6.548, "c": 7.263, "alpha": 80.19, "beta": 84.43, "gamma": 88.48}, "sites": [["C", "1a", 0, 0, 0], ["C", "1a", 0.0205, 0.7904, 0.9345], ["C", "1a", 0.1571, 0.4956, 0.654], ["C", "1a", 0.6021, 0.759, 0.0383], ["C", "1a", 0.6301, 0.0814, 0.8544], ["C", "1a", 0.7543, 0.067, 0.031], ["C", "1a", 0.7929, 0.6551, 0.5412], ["C", "1a", 0.8261, 0.6428, 0.0084], ["C", "1a", 0.9462, 0.6203, 0.6968], ["H", "1a", 0.0973, 0.1169, 0.9011], ["H", "1a", 0.1112, 0.3402, 0.6378], ["H", "1a", 0.1805, 0.7178, 0.9717], ["H", "1a", 0.2273, 0.9605, 0.5456], ["H", "1a", 0.2475, 0.5677, 0.5217], ["H", "1a", 0.2683, 0.4859, 0.7662], ["H", "1a", 0.4528, -0.0098, 0.3737], ["H", "1a", 0.467, 0.6532, 0.1033], ["H", "1a", 0.4931, 0.195, 0.8557], ["H", "1a", 0.6456, 0.7436, 0.5844], ["H", "1a", 0.7401, 0.1158, 0.7241], ["H", "1a", 0.7361, 0.2063, 0.0933], ["H", "1a", 0.7407, 0.5057, 0.5134], ["H", "1a", 0.858, 0.5443, 0.1411], ["H", "1a", 0.8803, 0.7392, 0.4135], ["O", "1a", 0.009, 0.8178, 0.7367], ["O", "1a", 0.1043, 0.9619, 0.176], ["O", "1a", 0.2636, 0.309, 0.1428], ["O", "1a", 0.535, 0.878, 0.8712], ["O", "1a", 0.6362, 0.9034, 0.1576], ["O", "1a", 0.8236, 0.5181, 0.8671], ["O", "1a", 0.9366, 0.2079, 0.3748], ["N", "1a", 0.31, 0.0526, 0.4325], ["S", "1a", 0.146, 0.1539, 0.279]], "relaxed_in": "r²SCAN+rVV10", "starting_structure": "a measured one from the Crystallography Open Database"}, "values": {"band_gap_eV": 6.92, "gap_type": "indirect", "valence_top_at": "zone-boundary point k = (0.5, 0.5, 0.5)", "conduction_bottom_at": "near k = (0.11, 0.1, 0.2)", "least_direct_gap_eV": 7.02, "least_direct_gap_at": "near k = (0.12, 0.11, 0.24)", "band_gap_with_spin_orbit_eV": 6.92}, "ground_state": {"method": "r²SCAN+rVV10", "program": "dft", "energy_above_hull_meV_per_atom": 252, "band_gap_eV": 5.66, "magnetic_order": "none"}, "notes_on_the_results": {"notes": ["Spin–orbit coupling doesn't change the gap in r²SCAN on this structure, and so is taken not to change HSE06's."]}, "run_times": {"this_property": ["HSE06 single point with band energies (33 atoms, 24 k-points, bands at 6 k-points): 16 s on 16 vCPUs (AMD EPYC).", "r²SCAN single point, 2 runs (33 atoms): 6 s (36 k-points) and 16 s (150 k-points) on 16 vCPUs (AMD EPYC).", "r²SCAN single point with band energies, 3 runs (33 atoms, 36 k-points): from 9 s (bands at 47 k-points) to 24 s (bands at 146 k-points) on 16 vCPUs (AMD EPYC), summing to 45 s.", "r²SCAN+SOC single point with band energies (33 atoms, 36 k-points, with a search for the band edges over many further k-points): 88 s on 16 vCPUs (AMD EPYC).", "Together these used 46 vCPU-minutes.", "Of these, the runs added for a study of the band edges with spin–orbit coupling (methods run: r²SCAN, r²SCAN+SOC) used 41 vCPU-minutes.", "A calculation may also rest on runs that weren't added for it."]}}